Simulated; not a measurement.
{"formula": "NdSeF", "space_group": "P4/nmm", "property": "orbital make-up of the electronic states", "method": {"name": "r²SCAN, with Löwdin's projections of the states", "program": "our DFT code", "known_error": "In our tests on 61 crystals, our DFT code and VASP agreed within 0.05 eV on a centre and 1 point on a share nine times in ten, but another choice of orbitals often changes a share by 10 to 60% of itself, and typically moves a centre by 0.1 eV, or by 0.3 for an early metal's d and 0.7 for a metal's p."}, "notes": ["Our DFT code projects the states on free atoms' orbitals, made orthogonal by Löwdin's method, and our own script averages over energy, so counts and shares are approximate.", "A shell's centre is the mean energy of the middle 80% of its filled states, over all its element's atoms, and its marks are the means around their 10% and 90% points. Its count includes its share of the bonds, so a formally empty shell has one too.", "What a shell has below the lowest energy that is counted, as in the 2s bands of N, O and F, is left out, so its count can be short.", "Energies are from the valence-band top, and states are counted down to −12 eV. A shell may have gaps between its marks, so its centre is a mean and needn't be a level. Weight in a distant band can pull a mark far out, and the centre too.", "The shares of the highest filled and the lowest empty state are means over any states that are degenerate with them. Those within 0.3 eV can differ, since a flatter band nearby can outweigh that state.", "The rest of the states lies in shells that aren't named, such as most elements' outer s, or in no orbital, as between the atoms. Most metals' empty p shells aren't projected on, so their neighbours' counts and shares take in part of that weight.", "The d shell of Nd is wide enough to take in part of the neighbours' states, so its weight in the filled states can be too high.", "These states are calculated without spin–orbit coupling, which would split Se 4p.", "The remaining notes are on the crystal's structure and ground state.", "Nd is calculated as trivalent, with its 4f electrons held in the core, so their moment and levels are left out. Its PAW file is pslibrary's, regenerated with an added f projector that was set by agreement with VASP.", "The gap in r²SCAN is typically 20 to 30% too narrow, by our tests."], "caution": "The crystal's structure or ground state is in some doubt; see the notes after the results.", "structure": {"origin_choice": 2, "cell": {"a": 4.042, "c": 7.156}, "sites": [["Nd", "2c", 0.25, 0.25, 0.2168], ["Se", "2c", 0.25, 0.25, 0.6474], ["F", "2a", 0.75, 0.25, 0]], "relaxed_in": "r²SCAN", "starting_structure": "a calculated one from the Materials Project"}, "values": {"filled_shells": {"Nd 5d": {"electrons_per_atom": 1.5, "centre_eV": -3.42, "lower_mark_eV": -9.4, "upper_mark_eV": -1.0}, "Se 4p": {"electrons_per_atom": 4.7, "centre_eV": -1.78, "lower_mark_eV": -3.1, "upper_mark_eV": -0.6}, "F 2p": {"electrons_per_atom": 5.6, "centre_eV": -6.03, "lower_mark_eV": -6.6, "upper_mark_eV": -5.2}}, "shares_within_0.3_eV_of_the_valence_band_top_percent": {"Se 4p": 87, "Nd 5d": 7, "F 2p": 2, "the rest": 4}, "shares_within_0.3_eV_of_the_conduction_band_bottom_percent": {"Nd 5d": 88, "Se 4p": 2, "the rest": 10}, "shares_of_the_highest_filled_state_percent": {"Se 4p": 92, "Nd 5d": 4, "F 2p": 1, "the rest": 2}, "shares_of_the_lowest_empty_state_percent": {"Nd 5d": 90, "the rest": 10}}, "ground_state": {"method": "r²SCAN", "program": "our DFT code", "energy_above_hull_meV_per_atom": 0, "magnetic_order_without_4f_moments": "none"}, "notes_on_the_results": {"notes": ["The remaining notes are on the crystal's structure and ground state.", "Only estimates put some other structures of this formula higher, so one may still be lower. They rest partly on a stored DFT result in VASP's r²SCAN+rVV10, shifted by a fit to the scale of our DFT code's r²SCAN, and partly on a structure that a learned potential relaxed, and DFT didn't."]}, "run_times": {"this_property": ["Our DFT code, r²SCAN single point with density of states (6 atoms, 144 k-points, 1,568-point k-mesh for the density of states): 21 s on 4 vCPUs (AMD EPYC)."]}}